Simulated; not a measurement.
{"formula": "Zr3NiIr2Al3", "space_group": "P-62m", "property": "relaxed structure and formation energy", "method": {"name": "r²SCAN", "program": "dft", "known_error": "On alloys and other crystals with few anions or none in our tests, it missed measured formation enthalpies by 0.05 eV per atom and volumes by 1.5% on average. Its competing phases and elements may have used any of our builds. Put on one zero, their energies agreed within 0.13 meV per atom in nine of ten, but about one magnetic run in fifty ended in another state."}, "notes": ["A learned potential took the relaxation's first steps, and DFT finished it. No distortion of lower symmetry was looked for, except any that an order of spins or orbitals brings, so the crystal may be unstable against one.", "The values with spin–orbit coupling rest on a further run, with no atom moved. All the others leave it out.", "The hull is built from a list of measured and predicted phases of these elements, in the same method. Most of those were relaxed by a learned potential and then loosely by DFT, which in a few left the potential's cell as it was.", "In our tests the cohesive energies of 22 transition metals missed by 0.4 eV per atom on average, and a compound carries its elements' errors in proportion.", "The states at the Fermi level are averaged over about 0.1 eV.", "The formation energy is relative to ω-Zr (lower in r²SCAN than its usual form), ferromagnetic fcc Ni, fcc Ir and fcc Al.", "Our list of phases has no other structure of this formula, so none was compared."], "values": {"formation_energy_eV_per_atom": -0.905, "energy_above_hull_meV_per_atom": 12, "cohesive_energy_eV_per_atom": 6.1, "band_gap_eV": 0.0, "states_at_fermi_level_per_eV_per_atom": 0.42, "unenhanced_sommerfeld_coefficient_mJ_per_K2_per_mol_of_atoms": 0.99, "density_g_per_cm3": 8.75, "volume_Å3_per_atom": 16.82, "magnetic_order": "none", "formation_energy_with_spin_orbit_eV_per_atom": -0.905, "band_gap_with_spin_orbit_eV": 0.0, "states_at_fermi_level_with_spin_orbit_per_eV_per_atom": 0.42, "dimensions_of_bonding": 3, "is_polar": false, "nearest_neighbours_Å": {"Ni–Al": 2.46, "Ir–Al": 2.73, "Zr–Ir": 2.77}, "neighbours": {"Zr": "4 Ir at 2.77 Å, 1 Ni at 2.88 Å, 6 Al (2 at 3.03 and 4 at 3.05 Å) and 2 Zr at 3.45 Å", "Ni": "6 Al at 2.46 Å and 3 Zr at 2.88 Å", "Ir": "3 Al at 2.73 Å and 6 Zr at 2.77 Å", "Al": "2 Ni at 2.46 Å (89° apart), 2 Ir at 2.73 Å, 6 Zr (2 at 3.03 and 4 at 3.05 Å) and 2 Al at 3.04 Å"}, "shortest_distances_of_other_pairs_Å": {"Ni–Ni": 3.45, "Ir–Ir": 3.45}, "lowest_mixture_of_other_formulas": [{"formula": "Zr6Ir5Al7", "space_group": "P6_3/mcm", "share_of_atoms": 0.727, "formation_energy_eV_per_atom": -1.01, "structure_is_by_analogy": true}, {"formula": "Ni2ZrAl", "space_group": "P6_3/mmc", "share_of_atoms": 0.162, "formation_energy_eV_per_atom": -0.639, "structure_is_from": "OQMD"}, {"formula": "Zr2NiIr", "space_group": "Pmn2_1", "share_of_atoms": 0.081, "formation_energy_eV_per_atom": -0.73, "structure_is_by_analogy": true}, {"formula": "ZrNiAl", "space_group": "P-62m", "share_of_atoms": 0.03, "formation_energy_eV_per_atom": -0.677, "structure_is_from": "the Materials Project"}], "energy_above_that_mixture_meV_per_atom": 12}, "structure": {"cell": {"a": 7.117, "c": 3.452}, "sites": [["Zr", "3f", 0.404, 0, 0], ["Ni", "1a", 0, 0, 0], ["Ir", "2d", "1/3", "2/3", 0.5], ["Al", "3g", 0.7535, 0, 0.5]], "relaxed_in": "r²SCAN", "before_relaxation": {"source": "a calculated one from the Open Quantum Materials Database", "space_group": "P-62m", "cell": {"a": 7.121, "c": 3.503}, "sites": [["Zr", "3f", 0.4037, 0, 0], ["Ni", "1a", 0, 0, 0], ["Ir", "2d", "1/3", "2/3", 0.5], ["Al", "3g", 0.7525, 0, 0.5]]}}, "notes_on_the_results": {"notes": ["No lower state came from starting with parallel or opposed spins."]}, "run_times": {"relaxation_and_ground_state": ["The learned potential PET-OMat, first guess at the structure, which DFT may not use (9 atoms): 12 s on 4 vCPUs (AMD EPYC).", "r²SCAN single point, 10 runs: from 11 s (9 atoms, 250 k-points, light settings) to 37 s (18 atoms, 5×5×5 k-mesh, spin-polarised, light settings) on 4 vCPUs (AMD EPYC), summing to 3.1 min.", "r²SCAN single point, 2 runs (18 atoms, 180 k-points, spin-polarised, light settings): 24 to 34 s each on 16 vCPUs (AMD EPYC).", "r²SCAN relaxation (9 atoms, 297 k-points, 5 steps): 22 s on 4 vCPUs (AMD EPYC).", "r²SCAN relaxation (9 atoms, 686 k-points, 5 steps): 14 s on 16 vCPUs (AMD EPYC).", "r²SCAN single point with band energies (9 atoms, 432 k-points, bands at 140 k-points): 11 s on 16 vCPUs (AMD EPYC).", "r²SCAN single point with density of states (9 atoms, 144 k-points, 1,152-point k-mesh for the density of states): 21 s on 4 vCPUs (AMD EPYC).", "r²SCAN+SOC single point with density of states (9 atoms, 144 k-points, 1,152-point k-mesh for the density of states): 19 s on 16 vCPUs (AMD EPYC).", "Together these used 43 vCPU-minutes."]}}